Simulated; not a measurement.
{"formula": "CsKB2Br8", "space_group": "P-3", "property": "Bader charges", "method": {"name": "r²SCAN+rVV10, with Bader's analysis of the density", "program": "our DFT code", "known_error": "In our tests on over 100 crystals, our DFT code's and VASP's mean charges of an element differed by 0.01 e in the median, and by about 0.3 e at most, in perchlorates, where our DFT code's match a calculation with all the electrons."}, "notes": ["A Bader charge is not an oxidation state: in a salt it's usually smaller, and in an alloy it also counts how the atoms share the space.", "Our own script averages the atoms' charges, and gives any maximum of the density on a bond between two like atoms of a non-metal or metalloid to those atoms.", "The remaining notes are on the crystal's structure and ground state.", "The gap of a halide in r²SCAN+rVV10 is typically 25 to 35% too narrow, by our tests."], "values": {"mean_charges_e": {"Cs": 0.87, "K": 0.86, "B": 1.52, "Br": -0.6}, "mean_basin_volumes_Å3": {"Cs": 38.9, "K": 22.6, "B": 4.4, "Br": 37.7}}, "structure": {"cell": {"a": 6.569, "c": 10.022}, "sites": [["Cs", "1a", 0, 0, 0], ["K", "1b", 0, 0, 0.5], ["B", "2d", "1/3", "2/3", 0.2299], ["Br", "2d", "1/3", "2/3", 0.0289], ["Br", "6g", 0.0213, 0.4, 0.296]], "relaxed_in": "r²SCAN+rVV10", "starting_structure": "a calculated one from the Alexandria database"}, "ground_state": {"method": "r²SCAN+rVV10", "program": "our DFT code", "energy_above_hull_meV_per_atom": 9, "magnetic_order": "none"}, "run_times": {"this_property": ["Our DFT code, r²SCAN+rVV10 single point with Bader charges (12 atoms, 150 k-points): 12 s on 16 vCPUs (Intel Xeon)."]}}